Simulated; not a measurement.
{"formula": "ZnF2", "space_group": "P4_2/mnm", "property": "surface energy and band edges", "of": {"face": "(1 1 0)", "termination": "F, with Zn2F2 at 1.31 Å beneath it as cut"}, "method": {"name": "r²SCAN on a slab, with HSE06 for the band edges that are marked so", "program": "dft", "known_error": "In our tests on ten faces, ionisation energies were on average 0.4 eV off in HSE06 and 0.8 in r²SCAN, and up to 1.1 and 1.7 too low (MgO), and seven faces' affinities 0.3 and 0.4 eV off on average, and up to 0.9 and 1.2; the surface energy is untested."}, "notes": ["The band edges are the crystal's own, and leave out the face's states in the gap.", "The cut breaks 9.6 Zn–F (2.02 Å) bonds per nm², for the two new faces together.", "The slab is bare and stoichiometric. A learned potential (PET-OMat) chose its cut and starting positions, from which r²SCAN relaxed it, with its middle held. A reconstruction may have been missed.", "The remaining notes are on the crystal's structure and ground state.", "The gap of a halide in r²SCAN is typically 25 to 35% too narrow, by our tests."], "structure": {"cell": {"a": 4.703, "c": 3.127}, "sites": [["Zn", "2a", 0, 0, 0], ["F", "4f", 0.3032, 0.3032, 0]], "relaxed_in": "r²SCAN", "starting_structure": "a measured one from the Crystallography Open Database", "slab": {"atoms": 42, "thickness_A": 23.3, "surface_cell": {"a": 3.13, "b": 6.65, "gamma": 90.0}}}, "values": {"surface_energy_J_per_m2": 0.59, "ionisation_energy_eV": 9.0, "electron_affinity_eV": 4.72, "ionisation_energy_hse06_eV": 10.42, "electron_affinity_hse06_eV": 4.26, "gap_at_face_eV": 3.69, "filled_surface_states_above_valence_top_eV": 0.59, "tensile_surface_stress_averaged_over_directions_N_per_m": 0.6, "outer_atoms_move_out_from_slab_middle_A": {"F": -0.01}}, "ground_state": {"method": "r²SCAN", "program": "dft", "energy_above_hull_meV_per_atom": 0, "magnetic_order": "none"}, "run_times": {"this_property": ["The learned potential PET-OMat, first guess at the structure, which DFT may not use (6 atoms): 10 s on 4 vCPUs (AMD EPYC).", "The learned potential PET-OMat, screening and relaxations of candidate slabs, 3 runs (at most 128 atoms): from 28 s (1 face) to 4.6 min (13 faces) on 16 vCPUs (AMD EPYC), summing to 5.9 min.", "r²SCAN relaxation in a fixed cell, 5 runs (cell with vacuum): from 8 s (30 atoms, 18 k-points, 6 steps) to 18 s (30 atoms, 24 k-points, 5 steps) on 16 vCPUs (AMD EPYC), summing to 60 s.", "r²SCAN relaxation in a fixed cell (18 atoms, 24 k-points, cell with vacuum, 4 steps): 20 s on 4 vCPUs (AMD EPYC).", "r²SCAN single point, 10 runs: from 5 s (6 atoms, 224 k-points) to 39 s (30 atoms, 35 k-points, cell with vacuum) on 4 vCPUs (AMD EPYC), summing to 2.2 min.", "r²SCAN single point, 2 runs (42 atoms, cell with vacuum): 14 s (20 k-points) and 16 s (28 k-points) on 16 vCPUs (AMD EPYC).", "r²SCAN single point with band energies, 3 runs (cell with vacuum): from 23 s (42 atoms, 28 k-points, bands at 28 k-points) to 29 s (30 atoms, 35 k-points, bands at 37 k-points) on 16 vCPUs (AMD EPYC), summing to 80 s.", "r²SCAN single point with band energies, 2 runs (6 atoms, bands at 1 k-point): 4 s (64 k-points) and 5 s (175 k-points) on 4 vCPUs (AMD EPYC).", "HSE06 single point with band energies (6 atoms, 64 k-points, bands at 2 k-points): 8 s on 16 vCPUs (AMD EPYC).", "HSE06 single point, 3 runs (cell with vacuum): from 44 s (18 atoms, 12 k-points) to 99 s (30 atoms, 8 k-points) on 16 vCPUs (AMD EPYC), summing to 3.8 min.", "Together these used 3.6 vCPU-hours.", "These runs were for 3 cuts of its faces together."]}}